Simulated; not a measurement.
{"formula": "Ba3Ag4Au2", "space_group": "C2/m", "property": "Bader charges", "method": {"name": "r²SCAN, with Bader's analysis of the density", "program": "our DFT code", "known_error": "In our tests on over 100 crystals, our DFT code's and VASP's mean charges of an element differed by 0.01 e in the median, and by about 0.3 e at most, in perchlorates, where our DFT code's match a calculation with all the electrons."}, "notes": ["Sites are numbered by element in the order of the structure's list, and are given only where an element's atoms differ by 0.05 e or more.", "A Bader charge is not an oxidation state: in a salt it's usually smaller, and in an alloy it also counts how the atoms share the space.", "Our own script averages the atoms' charges, and gives any maximum of the density on a bond between two like atoms of a non-metal or metalloid to those atoms.", "Electrons between the atoms, as in an electride, count as an atom's unless the density has a maximum there.", "The values leave out spin–orbit coupling."], "values": {"mean_charges_e": {"Ba": 1.31, "Ag": -0.52, "Au": -0.93}, "charges_of_unlike_sites_e": {"Ag1": -0.49, "Ag2": -0.54}, "mean_basin_volumes_Å3": {"Ba": 28.0, "Ag": 28.4, "Au": 32.6}}, "structure": {"cell": {"a": 12.045, "b": 4.83, "c": 9.442, "beta": 106.98}, "sites": [["Ba", "2a", 0, 0, 0], ["Ba", "4i", 0.3303, 0, 0.3374], ["Ag", "4i", 0.051, 0, 0.3863], ["Ag", "4i", 0.2767, 0, 0.9439], ["Au", "4i", 0.3911, 0, 0.7242]], "relaxed_in": "r²SCAN", "starting_structure": "a calculated one from the Alexandria database"}, "ground_state": {"method": "r²SCAN", "program": "our DFT code", "energy_above_hull_meV_per_atom": 0, "magnetic_order": "none"}, "run_times": {"this_property": ["Our DFT code, r²SCAN single point with Bader charges (9 atoms, 384 k-points): 17 s on 16 vCPUs (AMD EPYC)."]}}